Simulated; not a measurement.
{"formula": "LaRu2Al2B", "space_group": "P4/mmm", "property": "Bader charges", "method": {"name": "r²SCAN, with Bader's analysis of the density", "program": "our DFT code", "known_error": "In our tests on over 100 crystals, our DFT code's and VASP's mean charges of an element differed by 0.01 e in the median, and by about 0.3 e at most, in perchlorates, where our DFT code's match a calculation with all the electrons."}, "notes": ["A Bader charge is not an oxidation state: in a salt it's usually smaller, and in an alloy it also counts how the atoms share the space.", "Our own script averages the atoms' charges, and gives any maximum of the density on a bond between two like atoms of a non-metal or metalloid to those atoms.", "Electrons between the atoms, as in an electride, count as an atom's unless the density has a maximum there."], "values": {"mean_charges_e": {"La": 1.47, "Ru": -1.56, "Al": 1.02, "B": -0.39}, "mean_basin_volumes_Å3": {"La": 21.9, "Ru": 22.5, "Al": 12.4, "B": 9.1}}, "structure": {"cell": {"a": 4.213, "c": 5.68}, "sites": [["La", "1a", 0, 0, 0], ["Ru", "2e", 0, 0.5, 0.5], ["Al", "2h", 0.5, 0.5, 0.2498], ["B", "1b", 0, 0, 0.5]], "relaxed_in": "r²SCAN", "starting_structure": "a measured one from the Crystallography Open Database"}, "ground_state": {"method": "r²SCAN", "program": "our DFT code", "energy_above_hull_meV_per_atom": 0, "magnetic_order": "none"}, "run_times": {"this_property": ["Our DFT code, r²SCAN single point with Bader charges (6 atoms, 864 k-points): 14 s on 4 vCPUs (AMD EPYC)."]}}